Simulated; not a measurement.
{"material": "amorphous SiO₂/largely crystalline HfO₂ with an oxide layer of 75% Ta and 25% Li", "family": "dipole layers between amorphous silica and largely crystalline hafnia", "design": {"dopant": "Li", "codopant": "Ta", "share": 75}, "added_cations_1e14_per_cm2": {"Li": 1.81, "Ta": 5.44}, "method": "Learned potentials made this structure. NEP89 quenched the two films, and PET-MAD relaxed them, and then, with every mass set to 25 u, melted the middle of the stack at 5000 K, held it at 3200 K for 4.5 ps, cooled it to 1400 K in 9 ps and then to 100 K, and relaxed it. r²SCAN at 500 eV (PAW, Γ point, dipole correction) then relaxed it for up to 12 steps, towards 0.12 eV/Å. Atoms tagged 0 stayed where the potentials put them, and those tagged 2 moved as one body. The undoped stacks' and crystalline oxides' values were calculated beforehand in the DFT code, with the same PAW files. A threshold shift is the vacuum step of a blank, which is the same stack with a layer of HfO₂, less this stack's.", "check_against_measurements": "This method missed its check: for six elements, differences between mean shifts were 0.32 V off, where 0.25 was allowed and predicting no change gives 0.44. That supports a large change's direction, and not its size. The other quantities are unchecked. No measured shift was compared for Li.", "limits": "There is no silicon channel, gate metal or fixed charge, and the layer was put at the interface by hand. The potentials have no explicit long-range electrostatics. PET-MAD's energies favour large dipoles more than r²SCAN's do, so it probably exaggerates differences between layers. The slab's free faces can set its gap. The melt's height is fixed by an assumed volume for each oxide, which the added thickness mostly repeats.", "note": "This is one small glass. Its step scatters from glass to glass by 0.6 to 1.2 V, depending on the layer, so only the mean of many is a prediction. A state's shares are as the DFT code divides it among the atoms, and another division would give other shares.", "zero_of_the_shifts": "The blank only adds HfO₂ to HfO₂, which should shift nothing, yet its vacuum step lies 0.26 ± 0.05 V from that of the stack with no layer, for an unknown cause. So the zero of these shifts is unsure by about that much, and those from the blank were mostly more negative than the measured ones.", "threshold_shift_of_all_cells_V": {"mean": -0.517, "standard_error": 0.08, "cells": 126, "mean_from_the_stack_with_no_layer": -0.257}, "r2SCAN": {"vacuum_step_hafnia_less_silica_eV": -1.768, "slab_gap_eV": 3.286, "highest_filled_state_shares": {"Si": 0.04, "O": 0.94, "Hf": 0.0, "Ta": 0.0, "Li": 0.02}, "lowest_empty_state_shares": {"Si": 0.01, "O": 0.38, "Hf": 0.03, "Ta": 0.58, "Li": 0.0}, "threshold_shift_V": 0.527, "largest_force_left_eV_per_angstrom": 0.072, "dopants": {"Li": {"effective_coordination_number": 2.74, "oxygen_bond_angstrom": 1.913, "share_of_its_oxygens_on_Si": 0.67, "share_of_its_oxygens_on_Hf": 0.5}, "Ta": {"effective_coordination_number": 4.89, "oxygen_bond_angstrom": 1.931, "share_of_its_oxygens_on_Si": 0.56, "share_of_its_oxygens_on_Hf": 0.24}}, "Si_O_Si_bridges": 39, "oxygens_on_one_Si": 18, "O_O_bonds": 0}, "structure_from_the_learned_potentials": {"cell_angstrom": [10.5, 10.5, 29.0], "elements": "Si Si O O O O Si Si O Si Si Si O O Si O O O O O Si Si Si O Si Si O O Si Si O Si O O O O O Si Si O O O O O O O O O O O Si O Si O O O Si O O O Si O O O O O O O O Si Si O O O O O Hf Hf Hf O O O Hf O O O O O Hf O Hf O Hf O O O O Hf O O Hf O Hf Hf Hf O O Hf Hf O Hf O O O O O Hf O O O O O Hf Hf Hf O Hf O Hf O O O O O O Hf O O O O O Hf O Hf Ta Ta O O Ta Ta O O O O O O Ta O O O O O O Li O O Li Ta", "tags": "111011101000100000101010100111110001000011100110010010100101111001100101112111111212122221212121122212221112112222121112212121122211112222221121111111111111111111111111", "positions_angstrom": [[1.377, 8.802, 12.585], [8.402, 0.809, 9.129], [1.952, 5.736, 9.505], [2.651, 1.291, 7.146], [1.677, 0.178, 10.087], [6.379, 8.236, 12.784], [8.785, 5.928, 15.176], [8.625, 1.405, 6.036], [5.626, 6.029, 16.075], [2.862, 2.906, 7.076], [1.826, 6.92, 8.429], [10.411, 3.842, 5.987], [7.727, 7.142, 14.833], [6.499, 3.457, 7.31], [7.624, 4.631, 7.354], [4.256, 3.054, 6.155], [7.015, 5.874, 6.53], [8.949, 10.359, 5.614], [7.776, 10.275, 11.776], [7.37, 8.236, 5.488], [0.428, 10.44, 15.213], [3.783, 0.12, 7.183], [1.69, 4.139, 9.442], [3.461, 9.398, 6.152], [6.76, 9.136, 11.442], [7.291, 8.768, 8.694], [8.755, 1.414, 7.68], [8.697, 4.846, 13.98], [8.21, 1.483, 15.008], [8.895, 3.838, 9.844], [1.203, 1.382, 15.253], [5.303, 4.237, 13.133], [2.096, 7.242, 5.283], [6.136, 8.044, 7.804], [7.091, 1.838, 5.55], [2.67, 2.076, 12.862], [9.135, 4.276, 6.899], [0.604, 6.722, 5.77], [6.324, 7.329, 6.341], [3.176, 3.6, 8.535], [2.798, 9.278, 11.987], [0.752, 9.764, 13.752], [8.351, 2.266, 9.893], [7.843, 4.937, 8.918], [9.776, 2.42, 5.405], [7.305, 8.152, 10.195], [1.23, 8.31, 9.111], [1.421, 3.504, 6.57], [3.222, 7.095, 7.606], [0.013, 3.931, 9.314], [3.409, 7.758, 6.128], [8.639, 8.682, 7.735], [8.272, 3.667, 12.944], [4.869, 7.239, 5.619], [1.456, 7.27, 13.097], [10.0, 7.893, 5.505], [8.78, 8.806, 6.087], [0.214, 8.961, 11.44], [7.026, 10.352, 8.942], [8.832, 4.135, 11.469], [3.244, 2.792, 11.55], [6.666, 3.448, 12.885], [1.97, 3.44, 10.846], [5.224, 0.85, 6.959], [3.758, 9.966, 8.644], [5.252, 9.618, 10.97], [4.292, 3.954, 11.92], [0.204, 5.249, 5.15], [0.657, 6.54, 7.388], [0.531, 9.563, 9.937], [5.748, 2.313, 6.438], [9.665, 10.341, 9.536], [6.122, 0.936, 18.014], [6.199, 2.48, 20.172], [7.935, 2.524, 23.845], [6.592, 4.214, 18.258], [7.44, 6.135, 18.231], [5.091, 4.318, 19.698], [4.75, 7.804, 19.741], [8.464, 5.429, 16.66], [3.752, 2.496, 19.423], [2.685, 6.028, 23.838], [10.057, 7.772, 19.714], [10.377, 2.527, 23.788], [6.667, 0.947, 14.964], [7.937, 6.022, 23.84], [2.678, 9.528, 23.842], [10.331, 7.779, 21.831], [9.082, 7.776, 23.417], [8.982, 9.474, 20.074], [6.495, 9.524, 22.317], [3.689, 6.035, 20.087], [9.082, 0.773, 23.42], [0.93, 7.667, 18.231], [7.608, 4.27, 22.028], [6.207, 7.726, 18.381], [0.976, 9.516, 20.022], [3.829, 0.775, 23.418], [5.081, 0.774, 21.833], [7.61, 0.771, 22.032], [2.156, 2.607, 18.291], [5.082, 7.773, 21.831], [3.829, 7.776, 23.415], [3.831, 4.276, 23.419], [10.17, 0.71, 19.686], [6.212, 9.627, 20.125], [0.989, 2.519, 20.192], [1.245, 6.028, 22.312], [7.531, 9.464, 18.501], [8.962, 5.861, 19.578], [6.495, 6.022, 22.316], [7.609, 7.775, 22.03], [5.081, 4.274, 21.834], [10.332, 0.775, 21.832], [3.992, 4.872, 17.975], [10.378, 6.028, 23.785], [2.29, 6.111, 18.585], [8.745, 0.613, 18.239], [6.261, 5.96, 20.167], [2.359, 7.779, 22.023], [2.36, 0.778, 22.026], [3.428, 7.763, 18.159], [6.494, 2.521, 22.318], [7.56, 2.379, 18.14], [1.242, 9.528, 22.312], [9.028, 2.749, 19.476], [4.879, 0.743, 19.653], [10.373, 9.528, 23.787], [1.246, 2.527, 22.314], [2.684, 2.528, 23.843], [0.955, 6.063, 20.226], [4.024, 1.017, 14.977], [8.761, 7.883, 18.065], [2.977, 3.171, 16.472], [5.12, 9.524, 23.785], [9.082, 4.272, 23.415], [5.126, 2.524, 23.791], [5.128, 6.028, 23.791], [7.93, 9.524, 23.85], [2.36, 4.277, 22.028], [2.216, 5.864, 16.464], [10.236, 4.289, 19.806], [10.332, 4.273, 21.829], [2.213, 9.437, 18.198], [1.631, 6.065, 14.577], [5.915, 7.316, 14.33], [5.689, 5.782, 13.236], [3.574, 6.386, 14.586], [4.042, 5.079, 16.026], [3.574, 10.306, 10.496], [3.98, 1.618, 10.709], [3.638, 9.635, 19.857], [1.212, 0.871, 18.25], [3.895, 10.464, 17.424], [8.225, 2.486, 16.286], [6.895, 9.468, 16.609], [5.383, 10.396, 16.042], [9.323, 0.26, 15.159], [4.937, 8.828, 15.068], [4.509, 3.786, 14.54], [1.102, 4.313, 18.312], [10.321, 6.534, 15.217], [8.746, 2.254, 13.633], [10.276, 7.915, 16.706], [0.952, 9.464, 16.381], [1.72, 4.296, 14.21], [9.371, 10.261, 12.513], [2.761, 2.285, 14.733]]}, "structure_after_r2SCAN": {"cell_angstrom": [10.5, 10.5, 29.0], "elements": "Si Si O O O O Si Si O Si Si Si O O Si O O O O O Si Si Si O Si Si O O Si Si O Si O O O O O Si Si O O O O O O O O O O O Si O Si O O O Si O O O Si O O O O O O O O Si Si O O O O O Hf Hf Hf O O O Hf O O O O O Hf O Hf O Hf O O O O Hf O O Hf O Hf Hf Hf O O Hf Hf O Hf O O O O O Hf O O O O O Hf Hf Hf O Hf O Hf O O O O O O Hf O O O O O Hf O Hf Ta Ta O O Ta Ta O O O O O O Ta O O O O O O Li O O Li Ta", "tags": "111011101000100000101010100111110001000011100110010010100101111001100101112111111212122221212121122212221112112222121112212121122211112222221121111111111111111111111111", "positions_angstrom": [[1.539, 8.913, 12.55], [8.424, 0.813, 9.153], [1.966, 5.756, 9.513], [2.651, 1.291, 7.146], [1.744, 0.253, 10.053], [6.545, 8.466, 12.773], [9.106, 6.093, 15.073], [8.625, 1.405, 6.036], [5.975, 6.099, 15.947], [2.862, 2.906, 7.076], [1.826, 6.92, 8.429], [10.411, 3.842, 5.987], [8.017, 7.268, 14.702], [6.499, 3.457, 7.31], [7.624, 4.631, 7.354], [4.256, 3.054, 6.155], [7.015, 5.874, 6.53], [8.949, 10.359, 5.614], [7.91, 10.434, 11.572], [7.37, 8.236, 5.488], [0.783, 10.603, 15.194], [3.783, 0.12, 7.183], [1.746, 4.153, 9.455], [3.461, 9.398, 6.152], [6.853, 9.287, 11.375], [7.291, 8.768, 8.694], [8.755, 1.414, 7.68], [9.012, 4.979, 13.906], [8.587, 1.678, 15.009], [8.966, 3.856, 9.797], [1.598, 1.522, 15.164], [5.586, 4.393, 12.991], [2.096, 7.242, 5.283], [6.136, 8.044, 7.804], [7.091, 1.838, 5.55], [3.101, 2.19, 12.805], [9.135, 4.276, 6.899], [0.604, 6.722, 5.77], [6.324, 7.329, 6.341], [3.176, 3.6, 8.535], [2.937, 9.443, 11.965], [0.992, 9.839, 13.766], [8.406, 2.3, 9.883], [7.843, 4.937, 8.918], [9.776, 2.42, 5.405], [7.326, 8.187, 10.205], [1.26, 8.329, 9.111], [1.421, 3.504, 6.57], [3.222, 7.095, 7.606], [0.095, 3.898, 9.28], [3.409, 7.758, 6.128], [8.639, 8.682, 7.735], [8.541, 3.791, 12.898], [4.869, 7.239, 5.619], [1.714, 7.365, 12.991], [10.0, 7.893, 5.505], [8.78, 8.806, 6.087], [0.331, 9.076, 11.454], [7.026, 10.352, 8.942], [9.029, 4.221, 11.401], [3.495, 2.947, 11.443], [6.938, 3.559, 12.859], [2.119, 3.559, 10.896], [5.224, 0.85, 6.959], [3.758, 9.966, 8.644], [5.344, 9.78, 10.95], [4.592, 4.086, 11.758], [0.204, 5.249, 5.15], [0.657, 6.54, 7.388], [0.608, 9.62, 9.909], [5.748, 2.313, 6.438], [9.735, 10.363, 9.486], [6.582, 1.108, 17.942], [6.688, 2.641, 20.094], [8.416, 2.7, 23.778], [7.04, 4.403, 18.22], [7.908, 6.31, 18.202], [5.541, 4.491, 19.625], [5.221, 7.973, 19.68], [8.817, 5.62, 16.574], [4.229, 2.678, 19.379], [3.166, 6.204, 23.772], [10.531, 7.939, 19.656], [10.857, 2.702, 23.721], [7.048, 1.13, 14.958], [8.418, 6.198, 23.774], [3.159, 9.703, 23.776], [10.811, 7.955, 21.765], [9.562, 7.952, 23.351], [9.468, 9.65, 20.011], [6.975, 9.699, 22.251], [4.167, 6.194, 20.012], [9.563, 0.949, 23.353], [1.39, 7.837, 18.177], [8.088, 4.446, 21.962], [6.665, 7.893, 18.308], [1.452, 9.692, 19.963], [4.309, 0.951, 23.351], [5.562, 0.95, 21.767], [8.091, 0.947, 21.965], [2.63, 2.779, 18.25], [5.562, 7.949, 21.764], [4.31, 7.952, 23.348], [4.312, 4.452, 23.353], [10.631, 0.903, 19.627], [6.687, 9.803, 20.053], [1.479, 2.704, 20.132], [1.726, 6.204, 22.245], [8.015, 9.634, 18.44], [9.447, 6.026, 19.518], [6.976, 6.198, 22.25], [8.09, 7.951, 21.963], [5.562, 4.45, 21.768], [10.813, 0.951, 21.766], [4.406, 5.013, 17.89], [10.858, 6.204, 23.718], [2.756, 6.287, 18.516], [9.194, 0.807, 18.204], [6.73, 6.142, 20.11], [2.84, 7.955, 21.957], [2.841, 0.954, 21.96], [3.886, 7.947, 18.109], [6.975, 2.697, 22.251], [7.996, 2.564, 18.137], [1.723, 9.704, 22.246], [9.515, 2.924, 19.43], [5.328, 0.895, 19.576], [10.854, 9.704, 23.721], [1.726, 2.703, 22.248], [3.164, 2.703, 23.777], [1.438, 6.236, 20.163], [4.423, 1.113, 14.964], [9.23, 8.047, 18.016], [3.402, 3.315, 16.398], [5.6, 9.699, 23.719], [9.563, 4.448, 23.349], [5.606, 2.699, 23.725], [5.608, 6.203, 23.724], [8.411, 9.7, 23.784], [2.84, 4.453, 21.962], [2.596, 6.06, 16.397], [10.72, 4.465, 19.747], [10.812, 4.449, 21.763], [2.653, 9.61, 18.171], [1.965, 6.221, 14.5], [6.171, 7.437, 14.271], [5.99, 5.932, 13.098], [3.928, 6.579, 14.502], [4.367, 5.206, 15.925], [3.662, 10.443, 10.459], [4.093, 1.77, 10.505], [4.101, 9.788, 19.842], [1.672, 1.057, 18.203], [4.357, 10.689, 17.474], [8.614, 2.702, 16.264], [7.38, 9.645, 16.553], [5.834, 10.55, 16.054], [9.692, 0.467, 15.196], [5.318, 8.952, 15.168], [4.795, 3.935, 14.396], [1.576, 4.48, 18.252], [10.65, 6.696, 15.137], [9.06, 2.393, 13.588], [10.717, 8.065, 16.657], [1.344, 9.655, 16.37], [2.1, 4.459, 14.174], [9.493, 10.402, 12.373], [3.191, 2.388, 14.669]]}, "run_times": ["melt and quench of 2 cells with the learned potential PET-MAD, 64 runs (168 atoms): 2,199 to 11,601 s each on 4 vCPUs (AMD EPYC, Intel Xeon).", "r²SCAN relaxation, 127 runs (168 atoms): 124 to 690 s each on 16 vCPUs (AMD EPYC, Intel Xeon).", "HSE06 single point, 4 runs (168 atoms): 436 to 1,161 s each on 16 vCPUs (AMD EPYC, Intel Xeon)."]}